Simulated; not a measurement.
{"property": "core-level binding energies and their shifts (XPS)", "surface": "β-Si₃N₄(0001) with 6.0 NH₂ and 6.0 NH per nm²", "species": "What this step leaves on the surface.", "step": "Co-reactant's ligand exchange, on β-Si₃N₄(0001) with 6.0 NH₂ and 6.0 NH per nm²: first BCl₃ binds at N–H and loses Cl as HCl; and in this step NH₃ replaces the grafted group's Cl with NH₂, releasing HCl", "equation": "N–BCl₂* + NH₃ → N–BCl(NH₂)* + HCl", "notation": "A star marks what is bound to the surface. The atoms before a grafted atom count the surface's hydrogens that its ligands have taken, and it may be bonded to more.", "molecules": ["BCl₃, boron trichloride", "NH₃, ammonia", "HCl, hydrogen chloride"], "structure_from": "r²SCAN+rVV10 in our DFT code relaxed it, after a search with a learned potential. In that functional the step's energy is -0.06 eV, where a negative one is downhill. That doesn't show that the step occurs, and the product may have lower forms.", "series": ["Core levels after a step on several surfaces: first BCl₃ binds at X–H and loses Cl as HCl; and in this step NH₃ replaces the grafted group's Cl with NH₂, releasing HCl, changing the surface", "Core levels after a step on β-Si₃N₄(0001) with 6.0 NH₂ and 6.0 NH per nm²: first MCl₃ binds at N–H and loses Cl as HCl; and in this step NH₃ replaces the grafted group's Cl with NH₂, releasing HCl, changing the central atom M", "Core levels after a step on β-Si₃N₄(0001) with 6.0 NH₂ and 6.0 NH per nm²: first BCl₃ binds at N–H and loses Cl as HCl; and in this step HY replaces the grafted group's Cl with Y, releasing HCl, changing the molecule HY", "Core levels after a step on β-Si₃N₄(0001) with 6.0 NH₂ and 6.0 NH per nm²: NH₃ replaces one Cl of grafted BCl₃ after another, changing the number of ligands already replaced"], "slab": "The slab was cut from the bulk crystal, with five atomic planes. Its lowest layers are held at the bulk's places, and their cut bonds are capped with H. Its top was annealed with the learned potential PET-MAD-S 1.6, and r²SCAN+rVV10 then chose among several forms. Here its cell has 45 Si, 70 N, 46 H, B and Cl in all, on 1.50 nm², which makes 0.67 of the added species per nm². The crystal's own narrow channels run straight through the slab, to its held back.", "definition": "A binding energy is the energy that takes one electron out of that atom's core shell, with the other electrons relaxed and the nuclei held, as in the main line of an X-ray photoelectron spectrum (XPS). It counts from the clean face's vacuum level, with the substrate's own lines held where they are on the clean face, as spectra are aligned in practice. A measured spectrum counts from the sample's Fermi level, and so lies several eV lower, so it's the distances between the lines here, the substrate's included, that compare with one. A shift is this line less the other, so that a positive one is a higher binding energy. Its initial-state part is the change in the depth of the shell's Kohn–Sham level without a hole, and its final-state part is the rest, which is negative where the hole is better screened. Satellites, multiplets and vibrations are left out.", "method": "Plane-wave PAW DFT in VASP 6.6.1, in r²SCAN, HSE06 and PBEsol, all on that one structure, with a cutoff of 450 eV, real-space projectors, Gaussian smearing of 0.05 eV, the Γ point, and the Coulomb kernel cut off across the vacuum. The PAW files are Si_GW, N_GW, H, B and Cl_GW. Each energy is the difference of two self-consistent total energies, with and without the hole (ΔSCF). The hole is spherical and has no spin, and the rest of the core is frozen. The runs have no spin. The electron leaves the slab. Our own classical correction turns the thin slab, with a hole in every cell, into a thick solid with one hole. It treats the hole as a charge in a layered dielectric (after Komsa and Pasquarello, Phys. Rev. Lett. 110, 095505, 2013), whose permittivity is the slab's own answer to a field in r²SCAN. With a hole the bands' fillings are held, with few or no empty bands, so VASP's warnings of too few bands and of their order are expected. The energy is minimised until a step gains under 3 meV, or for at most 16 steps (twice, if those still gain over 30), in PBEsol from the ground state's orbitals, and then in each other functional from the last one's. That aims at the state which grows out of the ground state, though where the hole pulls an empty level down, electrons can drift into it. Charges are Bader's, from critic2, and count the hole's own. They're only a rough guide to a shift, since a hole makes its atom's basin swell, and the border between two atoms of one element moves easily. So a species' gain of Bader electrons overstates what the hole draws from the slab, most of all where its atom is bonded to the surface. A bond here is a distance within about 0.4 Å of the sum of two covalent radii.", "scale": "The calculation gives only differences, so each functional is made to match one measured line of each element, which no shift depends on: B 1s at 199.98 eV in BCl3 gas (as given by Beach, 1985); Cl 2p3/2 at 207.39 eV in HCl gas (as given by Beach, 1985); N 1s at 405.52 eV in NH3 gas (as given by Jana and Herbert, 2023); Si 2p3/2 at 107.1 eV in SiH4 gas (our estimate from the 107.3 eV that Ozaki et al., 2016 give for Si 2p, which we take for the doublet's centre).", "known_errors": "Our lab check was on OH, water and small molecules on oxides, half of them on TiO₂. r²SCAN missed 14 measured shifts between two lines of one element in one sample by 0.30 eV on average, or 11% of their mean size (HSE06 by 0.31 eV and PBEsol by 0.29 eV), and by 1.1 at most, and had the right sign in 14 of the 14 of 0.2 eV or more. It missed 4 distances between lines of unlike elements by 0.34 eV on average, or 0.16% (HSE06 by 0.26 eV and PBEsol by 0.53 eV), and by 0.5 at most. That met our own marks. It had no case like this one, with such a species on this sort of substrate, so these values' errors may be larger. On the molecules by which we chose the PAW files, r²SCAN's shifts differed on average from those of all-electron PySCF, whose whole core relaxes, by 0.10 eV for B (3%; 5 molecules; 0.12 eV in the final-state part alone), 0.09 eV for Cl (3%; 7 molecules; 0.03 eV in the final-state part alone), 0.04 eV for N (1%; 8 molecules; 0.02 eV in the final-state part alone) and 0.18 eV for Si (7%; 6 molecules; 0.11 eV in the final-state part alone). In tests on a few insulators and semiconductors, a line moved by 0.03 eV on average and 0.16 at most with the holes twice as far apart, at the same coverage (21 holes, in PBEsol); by 0.03 eV on average and 0.10 at most with a thicker slab (9 holes, in PBEsol); by 0.01 eV on average and 0.08 at most with a finer k-mesh (15 holes, in PBEsol); by 0.03 eV on average and 0.13 at most with a cutoff of 600 eV and exact projectors (9 holes, in r²SCAN). Between our thin slabs of one compound, the distance of the substrate's own lines from each other varies by up to about 0.4 eV (0.7 in SrTiO₃). No shift of a surface species from a free molecule was checked against measurements, and such a one also has the error of the face's vacuum level. The lines are for this coverage, and include the field of the species in the other cells. In three PBEsol tests outside metals, a quarter of the coverage moved a line by 0.14 to 0.37 eV, or 14 to 27% of the species' change to the vacuum level. A line also depends on its structure: bonds 0.02 Å shorter moved one molecule's Hf 4f by 0.22 eV.", "substrate": {"about": "Its own lines are of a hole on one atom near the clean slab's middle, which is only 4 Å under its outermost atoms, moved by their initial-state shifts to the mean of that element's atoms there.", "binding_energy_eV": {"Si 2p3/2": {"r²SCAN": 104.67, "HSE06": 104.68, "PBEsol": 104.55}, "N 1s": {"r²SCAN": 400.42, "HSE06": 400.44, "PBEsol": 400.55}}, "standard_deviation_of_those_atoms'_levels_in_r²SCAN_eV": {"Si": 0.05, "N": 0.1}, "electronic_permittivity_in_the_slab's_middle_in_r²SCAN": 4.1, "change_of_the_vacuum_level_from_the_clean_face's_in_r²SCAN_eV": 0.59}, "lines": [{"line": "B 1s", "atom": "B1", "which_is": "B in BClH2N, bonded to N and Cl, and to N of the surface", "atoms_like_it_with_itself": 1, "bond_lengths_ang": {"N": [1.4], "Cl": [1.82], "surface N": [1.41]}, "height_over_the_clean_face's_outermost_heavy_atom_ang": 1.3, "binding_energy_eV": {"r²SCAN": 195.19, "HSE06": 195.11, "PBEsol": 195.2}, "shifts": [{"from": "free BCl3's B bonded to 3 Cl", "eV": {"r²SCAN": -4.79, "HSE06": -4.87, "PBEsol": -4.78}, "initial-state_part_in_r²SCAN_eV": -3.89, "final-state_part_in_r²SCAN_eV": -0.9}], "in_r²SCAN": {"bader_charge_without_and_with_the_hole_e": [2.19, 1.29], "species'_gain_of_bader_electrons_with_the_hole": 0.72, "correction_for_the_hole's_images_already_included_eV": 2.29}}, {"line": "Cl 2p3/2", "atom": "Cl2", "which_is": "Cl in BClH2N, bonded to B", "atoms_like_it_with_itself": 1, "bond_lengths_ang": {"B": [1.82]}, "height_over_the_clean_face's_outermost_heavy_atom_ang": 2.5, "binding_energy_eV": {"r²SCAN": 203.64, "HSE06": 203.64, "PBEsol": 203.62}, "shifts": [{"from": "free BCl3's Cl bonded to B", "eV": {"r²SCAN": -3.24, "HSE06": -3.25, "PBEsol": -3.24}, "initial-state_part_in_r²SCAN_eV": -2.26, "final-state_part_in_r²SCAN_eV": -0.98}], "in_r²SCAN": {"bader_charge_without_and_with_the_hole_e": [-0.76, 0.04], "species'_gain_of_bader_electrons_with_the_hole": 0.16, "correction_for_the_hole's_images_already_included_eV": 2.43}}, {"line": "N 1s", "atom": "N3", "which_is": "N in BClH2N, bonded to 2 H and B", "atoms_like_it_with_itself": 1, "bond_lengths_ang": {"H": [1.0, 1.02], "B": [1.4]}, "hydrogen_bonds": ["donated to N, 2.10 Å from the H"], "height_over_the_clean_face's_outermost_heavy_atom_ang": 1.9, "binding_energy_eV": {"r²SCAN": 402.54, "HSE06": 402.53, "PBEsol": 402.5}, "shifts": [{"from": "the substrate's own line", "eV": {"r²SCAN": 2.12, "HSE06": 2.09, "PBEsol": 1.95}, "initial-state_part_in_r²SCAN_eV": 0.94, "final-state_part_in_r²SCAN_eV": 1.18}, {"from": "free NH3's N bonded to 3 H", "eV": {"r²SCAN": -2.98, "HSE06": -2.99, "PBEsol": -3.02}, "initial-state_part_in_r²SCAN_eV": -0.77, "final-state_part_in_r²SCAN_eV": -2.21}], "in_r²SCAN": {"bader_charge_without_and_with_the_hole_e": [-1.67, -1.47], "species'_gain_of_bader_electrons_with_the_hole": 0.19, "correction_for_the_hole's_images_already_included_eV": 2.33}}, {"line": "N 1s", "atom": "N4", "which_is": "surface N bonded to H and Si, and to B of the species", "atoms_like_it_with_itself": 1, "bond_lengths_ang": {"H": [1.02], "Si": [1.73], "species B": [1.41]}, "hydrogen_bonds": ["donated to N, 2.01 Å from the H"], "height_over_the_clean_face's_outermost_heavy_atom_ang": 0.0, "binding_energy_eV": {"r²SCAN": 401.51, "HSE06": 401.52, "PBEsol": 401.56}, "shifts": [{"from": "the substrate's own line", "eV": {"r²SCAN": 1.09, "HSE06": 1.08, "PBEsol": 1.01}, "initial-state_part_in_r²SCAN_eV": 0.5, "final-state_part_in_r²SCAN_eV": 0.59}], "in_r²SCAN": {"bader_charge_without_and_with_the_hole_e": [-2.0, -1.6], "correction_for_the_hole's_images_already_included_eV": 2.14}}], "agreement_of_the_functionals": {"shifts_whose_sign_they_agree_on": 5, "shifts_whose_sign_they_disagree_on": 0, "their_mean_span": "0.08 eV, or 3% of the shifts' mean size"}, "clean_face's_top_atoms'_binding_energies_in_r²SCAN_eV": ["N bonded to 2 H and Si, 0.0 Å deep: 402.16", "N bonded to H and 2 Si, 1.5 Å deep: 400.95", "N bonded to 3 Si, 1.2 Å deep: 400.59", "N bonded to 3 Si, 2.9 Å deep: 400.64"], "structure": {"about": "In Å, with z along the outward normal. The atoms with lines are numbered, and the rest of the species and the slab's nearest atoms follow.", "cell_ang": [[13.158, 0.0, 0.0], [-6.579, 11.395, 0.0], [0.0, 0.0, 22.0]], "atoms": ["B1 0.00 0.00 0.00", "Cl2 -0.33 -1.35 1.18", "N3 0.58 1.16 0.53", "N4 -0.35 -0.25 -1.34", "H 1.03 1.86 -0.05", "H 0.85 1.19 1.49", "H -0.62 -1.22 -1.51", "Si -0.75 0.69 -2.74", "N 2.13 3.19 -1.25", "H 1.57 3.93 -0.84", "H 1.99 0.30 -2.09", "H 0.67 -2.69 -2.16", "N -0.09 2.27 -2.58", "N -2.44 0.89 -2.84", "Si 1.62 2.49 -2.74", "N -0.10 -2.63 -2.84", "N -0.33 -0.16 -4.20", "H 3.10 3.48 -1.24", "H -1.66 3.15 -0.49", "H -2.80 1.53 -2.13", "H -3.53 -0.24 -1.18", "N 2.30 0.93 -2.83", "H 3.83 0.53 -1.13", "Si 0.39 -1.73 -4.21", "H -1.60 -4.18 -0.49"]}, "run_times": ["the ground state of a slab in VASP, in PBEsol and then r²SCAN and then HSE06, with its answer to a field (163 atoms): 1,711 s on 16 vCPUs (AMD EPYC).", "a core hole of a slab in VASP, in PBEsol and then r²SCAN and then HSE06, 4 runs (163 atoms): 745 to 1,037 s each on 16 vCPUs (AMD EPYC)."]}